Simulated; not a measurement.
{"formula": "Li2ZnGeO4", "space_group": "Pmn2_1", "property": "spin–orbit splittings at the band edges", "method": {"name": "r²SCAN with spin–orbit coupling", "program": "dft", "known_error": "In our tests on 11 semiconductors with no atom heavier than tellurium, r²SCAN's split-off energies were typically 5% under the measured ones (in Carrier and Wei, arXiv:cond-mat/0403409), while its gaps are usually too narrow, and its spin splittings have had only one test against measurement (Sakano et al., arXiv:1205.3005)."}, "notes": ["The bands, and so the gap, were made self-consistent with spin–orbit coupling, with no atom moved.", "The remaining notes are on the crystal's structure and ground state.", "The gap in r²SCAN is typically 20 to 30% too narrow, by our tests."], "structure": {"cell": {"a": 6.229, "b": 5.466, "c": 5.024}, "sites": [["Li", "4b", 0.2491, 0.1663, 0], ["Zn", "2a", 0, 0.3329, 0.4984], ["Ge", "2a", 0, 0.6701, 0.9941], ["O", "2a", 0, 0.3643, 0.1062], ["O", "2a", 0, 0.6699, 0.6437], ["O", "4b", 0.2307, 0.8248, 0.1091]], "relaxed_in": "r²SCAN", "starting_structure": "a calculated one from the Materials Cloud three-dimensional crystals database, as copied in the data set Massive Atomic Diversity"}, "values": {"r²SCAN_gap_without_the_coupling_eV": 3.83, "r²SCAN_gap_with_the_coupling_eV": 3.83, "valence_top_at": "Γ", "conduction_bottom_at": "Γ", "valence_spin_splitting_meV": 0, "valence_spin_splitting_coefficient_α_eV_Å": "under 0.05", "conduction_spin_splitting_meV": 0, "conduction_spin_splitting_coefficient_α_eV_Å": "under 0.05"}, "ground_state": {"method": "r²SCAN", "program": "dft", "energy_above_hull_meV_per_atom": 0, "magnetic_order": "none"}, "notes_on_the_results": {"notes": ["Without the coupling, neither edge is a threefold level that lies clear of the other bands, so no split-off energy is given.", "Spins at the valence edge: the band's two branches lie within 1 meV of each other. Near Γ they have no splitting that is linear in k, or one with a coefficient under 0.05 eV Å. The fit gives about 0.021, which is too small to be resolved here.", "Spins at the conduction edge: the band's two branches lie within 1 meV of each other. Near Γ they have no splitting that is linear in k, or one with a coefficient under 0.05 eV Å."]}, "run_times": {"this_property": ["r²SCAN+SOC single point with band energies (16 atoms, 54 k-points, with a search for the band edges over many further k-points): 32 s on 16 vCPUs (AMD EPYC)."]}}